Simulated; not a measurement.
{"formula": "Sr3Ga3Ge2NbO14", "space_group": "P321", "property": "dielectric response", "method": {"name": "r²SCAN perturbation theory, at 0 K", "program": "dft", "known_error": "In our tests against measurements, in r²SCAN, electronic permittivities under 5, in transition metals' compounds, were typically 10% off (4 crystals), and static ones under 20 were 4% off (85, mostly measured at room temperature)."}, "notes": ["The indices and the reflectance, at normal incidence, hold well below the gap and above the vibrations, and the polarisability is by Clausius and Mossotti's relation. A single permittivity is a mean over directions, and the single index and the reflectance follow from the mean electronic permittivity. The principal indices are listed lowest first, and the birefringence is their spread.", "Tensors have x along a and y in the plane of a and b, and a Born tensor is that of the atom at its site's listed position, with a row for each direction of the field. An element's sites are numbered in the structure's order.", "The listed frequencies are harmonic, at Γ and transverse, with each degenerate set given once. Stability away from Γ wasn't calculated.", "The static permittivity is for a cell that keeps its shape, so it leaves out any part from a piezoelectric strain.", "The remaining notes are on the crystal's structure and ground state.", "In a wide-gap oxide of Ti, V, Nb, Ta, Mo or W, the gap in r²SCAN is typically 0 to 15% below the measured edge of absorption, by our tests."], "values": {"static_permittivity": 14.9, "electronic_permittivity": 3.45, "ionic_permittivity": 11.4, "refractive_index": 1.86, "principal_refractive_indices": [1.831, 1.831, 1.91], "birefringence": 0.08, "reflectance_below_the_gap": 0.09, "electronic_polarisability_Å3_per_formula_unit": 33.5, "static_permittivity_tensor": [[11.9, 0, 0], [0, 11.9, 0], [0, 0, 20.7]], "electronic_permittivity_tensor": [[3.35, 0, 0], [0, 3.35, 0], [0, 0, 3.65]], "born_charges_e": [{"site": "Sr", "mean": 2.53, "tensor": [[2.83, 0, 0], [0, 2.43, -0.09], [0, -0.06, 2.32]]}, {"site": "Ga", "mean": 3.02, "tensor": [[3.33, 0, 0], [0, 2.44, 0.53], [0, -0.38, 3.3]]}, {"site": "Ge", "mean": 3.17, "tensor": [[3.24, 0.04, 0], [-0.04, 3.24, 0], [0, 0, 3.01]]}, {"site": "Nb", "mean": 6.13, "tensor": [[5.34, 0, 0], [0, 5.34, 0], [0, 0, 7.7]]}, {"site": "O1", "mean": -1.8, "tensor": [[-1.66, 0.03, 0], [-0.03, -1.66, 0], [0, 0, -2.09]]}, {"site": "O2", "mean": -2.27, "tensor": [[-1.56, 0, 0.35], [0.04, -2.54, 0.93], [0.31, 1.02, -2.73]]}, {"site": "O3", "mean": -1.98, "tensor": [[-2.68, 0.3, 0], [0.32, -1.57, -0.1], [-0.09, -0.11, -1.67]]}], "infrared_active_frequencies_cm-1": [59, 99, 105, 106, 119, 127, 133, 147, 167, 173, 188, 203, 216, 243, 244, 269, 289, 295, 309, 332, 366, 440, 481, 486, 498, 535, 547, 597, 620, 666, 733, 788, 793, 819], "permittivity_that_each_adds": [2.66, 0.32, 0.43, 0.04, 0.5, 0.13, 0.24, 0.94, 0.09, 1.84, 0.15, 0.21, 0.13, 0.38, 0.06, 0.08, 0.01, 0.24, 0.37, 0.7, 0.15, 0.17, 0.1, 0.32, 0.06, 0.13, 0.18, 0.29, 0.27, 0.0, 0.15, 0.06, 0.02, 0.0], "other_optical_frequencies_cm-1": [124, 164, 191, 228, 339, 520, 548, 775, 791, 829], "highest_polar_longitudinal_frequency_cm-1": 833}, "structure": {"cell": {"a": 8.39, "c": 5.12}, "sites": [["Sr", "3e", 0.4246, 0, 0], ["Ga", "3f", 0.7519, 0, 0.5], ["Ge", "2d", "1/3", "2/3", 0.4686], ["Nb", "1a", 0, 0, 0], ["O", "2d", "1/3", "2/3", 0.8034], ["O", "6g", 0.0897, 0.2183, 0.7666], ["O", "6g", 0.1586, 0.695, 0.3201]], "relaxed_in": "r²SCAN", "starting_structure": "a calculated one from the Materials Cloud three-dimensional crystals database, as copied in the data set Massive Atomic Diversity"}, "ground_state": {"method": "r²SCAN", "program": "dft", "energy_above_hull_meV_per_atom": 0, "magnetic_order": "none"}, "notes_on_the_results": {"notes": ["Of the 11.4 that the ions add to the mean permittivity, 2.66 comes from the vibration at 59 cm⁻¹ (kinetic energy 67% O and 24% Sr), 1.84 from that at 173 cm⁻¹ (44% O, 31% Sr and 15% Ga) and 0.94 from that at 147 cm⁻¹ (46% O, 25% Ga and 18% Sr). The polar vibrations' mean frequency, weighted by what each adds and taken over inverse squares, is 104 cm⁻¹.", "The lowest optical vibration's kinetic energy is 67% O and 24% Sr, and the highest one's 93% O."]}, "run_times": {"this_property": ["r²SCAN DFPT Γ-point phonons, permittivity and Born charges with their ground state (23 atoms, 36 k-points, 6×6×6 k-mesh for the field's response in a reduced basis): 9.9 min on 16 vCPUs (Intel Xeon)."]}}